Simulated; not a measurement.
{"material": "amorphous SiO₂/largely crystalline HfO₂ with an oxide layer of 50% Ca and 50% Pr", "family": "dipole layers between amorphous silica and largely crystalline hafnia", "design": {"dopant": "Pr", "codopant": "Ca", "share": 50}, "added_cations_1e14_per_cm2": {"Ca": 3.63, "Pr": 3.63}, "method": "Learned potentials made this structure. NEP89 quenched the two films, and PET-MAD relaxed them, and then, with every mass set to 25 u, melted the middle of the stack at 5000 K, held it at 3200 K for 4.5 ps, cooled it to 1400 K in 9 ps and then to 100 K, and relaxed it. r²SCAN in our DFT code at 500 eV (PAW, Γ point, dipole correction) then relaxed it for up to 12 steps, towards 0.12 eV/Å. Atoms tagged 0 stayed where the potentials put them, and those tagged 2 moved as one body. The undoped stacks' and crystalline oxides' values were calculated beforehand in our DFT code, with the same PAW files. A threshold shift is the vacuum step of a blank, which is the same stack with a layer of HfO₂, less this stack's. The learned potential is poor for open 4f shells, so it melted La in place of Pr, and only the DFT relaxation tells the two apart. There Pr is trivalent, with its 4f electrons held in the core, so their levels are left out of the gap.", "check_against_measurements": "This method missed its check: for six elements, differences between mean shifts were 0.32 V off, where 0.25 was allowed and predicting no change gives 0.44. That supports a large change's direction, and not its size. The other quantities are unchecked. No measured shift was compared for Ca. No measured shift was compared for Pr.", "limits": "There is no silicon channel, gate metal or fixed charge, and the layer was put at the interface by hand. The potentials have no explicit long-range electrostatics. PET-MAD's energies favour large dipoles more than r²SCAN's do, so it probably exaggerates differences between layers. The slab's free faces can set its gap. The melt's height is fixed by an assumed volume for each oxide, which the added thickness mostly repeats.", "note": "This is one small glass. Its step scatters from glass to glass by 0.6 to 1.2 V, depending on the layer, so only the mean of many is a prediction. A state's shares are as our DFT code divides it among the atoms, and another division would give other shares.", "caution": "Some of these results are doubtful; see the notes after them.", "zero_of_the_shifts": "The blank only adds HfO₂ to HfO₂, which should shift nothing, yet its vacuum step lies 0.26 ± 0.05 V from that of the stack with no layer, for an unknown cause. So the zero of these shifts is unsure by about that much, and those from the blank were mostly more negative than the measured ones.", "threshold_shift_of_all_cells_V": {"mean": -0.807, "standard_error": 0.086, "cells": 125, "mean_from_the_stack_with_no_layer": -0.549}, "r2SCAN": {"vacuum_step_hafnia_less_silica_eV": -0.267, "slab_gap_eV": 4.45, "highest_filled_state_shares": {"Si": 0.0, "O": 0.94, "Hf": 0.05, "Pr": 0.0, "Ca": 0.0}, "lowest_empty_state_shares": {"Si": 0.11, "O": 0.56, "Hf": 0.26, "Pr": 0.02, "Ca": 0.05}, "threshold_shift_V": -1.126, "largest_force_left_eV_per_angstrom": 0.05, "dopants": {"Ca": {"effective_coordination_number": 4.59, "oxygen_bond_angstrom": 2.337, "share_of_its_oxygens_on_Si": 0.6, "share_of_its_oxygens_on_Hf": 0.4}, "Pr": {"effective_coordination_number": 5.13, "oxygen_bond_angstrom": 2.382, "share_of_its_oxygens_on_Si": 0.43, "share_of_its_oxygens_on_Hf": 0.57}}, "Si_O_Si_bridges": 42, "oxygens_on_one_Si": 12, "O_O_bonds": 0}, "structure_from_the_learned_potentials": {"cell_angstrom": [10.5, 10.5, 29.0], "elements": "Si O O O O O O O O O Si Si O Si O O O O O Si O O Si Si Si O O Si O O O O O Si Si Si Si O O O Si O Si O O Si O Si O O O O O O O Si Si O O Si O Si Si O O Si O O O O O Si Hf Hf O Hf Hf O O O Hf O Hf O O O O O O O O O O O Hf Hf O O O O O O O O O O O Hf O O O Hf O Hf Hf O Hf O O Hf O Hf Hf O O Hf O O Hf O O Hf Hf O Hf O O O Hf O Hf O O Hf O O O O Pr O Ca Pr O Ca Ca O O O O Pr Ca Pr", "tags": "010010000000111110100001100110100011110101010110101010110010011000011110111212122212222222211122112221121221121212111212122211122111212111121221111111111111111111", "positions_angstrom": [[1.001, 0.464, 6.257], [0.008, 1.16, 10.087], [0.733, 9.462, 5.631], [10.414, 1.648, 5.916], [5.61, 10.389, 12.781], [9.079, 9.995, 8.594], [3.467, 5.588, 7.47], [7.79, 6.24, 5.269], [2.524, 7.428, 5.644], [0.857, 7.606, 7.582], [3.625, 1.691, 6.721], [9.263, 5.832, 5.852], [7.388, 9.222, 10.502], [6.389, 9.568, 14.019], [10.193, 2.748, 12.089], [7.263, 4.081, 12.379], [6.795, 6.534, 11.61], [1.061, 4.887, 7.819], [5.57, 8.331, 14.671], [0.24, 6.236, 8.212], [2.949, 3.075, 7.208], [9.174, 3.035, 7.949], [0.988, 7.881, 5.98], [7.704, 5.191, 11.318], [1.174, 6.258, 13.789], [4.939, 6.402, 5.321], [7.831, 2.153, 5.891], [8.343, 9.382, 11.816], [0.089, 6.496, 9.785], [4.55, 7.909, 7.401], [4.964, 2.096, 10.182], [6.599, 3.22, 7.949], [0.977, 0.293, 7.863], [2.572, 4.368, 8.082], [0.295, 3.298, 13.523], [0.096, 10.327, 9.175], [10.237, 6.93, 11.308], [4.588, 8.158, 11.908], [10.41, 6.859, 5.259], [4.382, 5.542, 11.55], [3.802, 6.824, 6.436], [8.194, 2.369, 10.203], [9.294, 2.764, 6.325], [9.174, 5.769, 11.819], [5.089, 1.95, 6.053], [5.228, 6.832, 11.215], [2.742, 4.1, 9.622], [7.906, 3.385, 8.926], [2.409, 7.034, 14.484], [3.947, 0.714, 7.954], [7.68, 8.925, 13.221], [9.305, 6.053, 7.476], [8.741, 0.483, 11.957], [6.349, 5.993, 7.431], [1.001, 6.897, 12.284], [9.406, 1.73, 11.095], [7.565, 9.588, 8.925], [6.233, 4.165, 5.494], [3.072, 10.473, 12.415], [6.339, 5.727, 5.824], [6.504, 0.295, 8.699], [5.046, 0.805, 9.284], [4.359, 9.78, 11.853], [2.498, 0.951, 5.809], [7.126, 8.416, 7.906], [6.422, 2.822, 6.362], [9.533, 4.225, 5.6], [0.96, 9.207, 9.851], [5.343, 7.195, 9.618], [7.766, 4.802, 9.729], [4.472, 10.031, 10.189], [5.906, 7.376, 8.136], [1.979, 3.033, 19.517], [8.733, 2.899, 19.642], [4.434, 7.516, 17.558], [8.807, 7.024, 23.312], [3.432, 5.701, 18.201], [1.804, 8.279, 21.728], [1.818, 9.53, 18.071], [1.807, 0.304, 21.922], [3.556, 9.691, 22.211], [5.306, 8.279, 21.73], [7.484, 5.433, 18.168], [0.06, 5.875, 23.735], [3.556, 3.068, 23.682], [8.807, 5.552, 21.926], [0.056, 8.314, 23.684], [5.305, 3.028, 21.726], [7.052, 3.067, 23.682], [7.056, 8.317, 23.687], [3.558, 0.628, 23.736], [1.175, 2.235, 14.366], [1.418, 1.55, 18.211], [6.741, 7.06, 19.177], [3.557, 4.44, 22.211], [0.056, 9.689, 22.214], [3.328, 9.7, 15.934], [7.129, 4.268, 20.095], [0.057, 3.066, 23.68], [7.056, 0.627, 23.741], [1.807, 3.029, 21.726], [7.024, 9.429, 20.068], [9.167, 6.368, 18.927], [3.557, 5.877, 23.738], [3.553, 4.321, 20.036], [8.806, 8.279, 21.73], [5.308, 0.303, 21.922], [0.017, 10.487, 18.286], [5.382, 4.43, 18.018], [5.305, 5.554, 21.923], [3.879, 5.483, 16.096], [7.056, 9.69, 22.216], [9.392, 1.078, 19.449], [1.808, 7.024, 23.31], [5.34, 3.09, 19.565], [10.365, 6.378, 14.749], [5.209, 8.397, 19.422], [8.806, 0.303, 21.927], [3.513, 9.553, 20.037], [5.307, 1.774, 23.31], [2.071, 4.134, 17.865], [8.806, 1.775, 23.311], [5.306, 7.024, 23.312], [7.055, 5.878, 23.736], [9.674, 0.926, 16.723], [3.458, 0.361, 17.792], [3.97, 1.887, 16.524], [0.057, 0.627, 23.736], [1.808, 1.776, 23.309], [9.024, 9.028, 17.866], [0.054, 9.076, 20.019], [2.004, 8.189, 19.6], [7.055, 4.44, 22.211], [8.765, 3.798, 17.842], [0.058, 4.44, 22.21], [0.099, 3.75, 20.035], [3.68, 6.984, 19.846], [7.969, 6.272, 16.475], [8.57, 8.122, 19.636], [1.809, 5.554, 21.919], [3.887, 7.816, 15.643], [3.552, 8.318, 23.681], [8.806, 3.029, 21.727], [4.692, 3.672, 15.783], [6.587, 3.764, 15.334], [6.798, 0.258, 15.02], [9.547, 8.373, 11.523], [1.686, 6.807, 18.16], [3.596, 3.49, 11.574], [3.779, 1.824, 19.304], [6.65, 2.248, 13.593], [0.185, 2.946, 16.536], [6.85, 1.95, 18.97], [10.178, 7.034, 16.959], [2.813, 9.102, 8.85], [4.388, 2.906, 13.922], [9.533, 3.666, 14.481], [5.24, 9.993, 18.062], [1.307, 4.614, 13.351], [8.042, 5.492, 14.4], [3.078, 0.96, 14.421], [7.336, 0.346, 17.375]]}, "structure_after_r2SCAN": {"cell_angstrom": [10.5, 10.5, 29.0], "elements": "Si O O O O O O O O O Si Si O Si O O O O O Si O O Si Si Si O O Si O O O O O Si Si Si Si O O O Si O Si O O Si O Si O O O O O O O Si Si O O Si O Si Si O O Si O O O O O Si Hf Hf O Hf Hf O O O Hf O Hf O O O O O O O O O O O Hf Hf O O O O O O O O O O O Hf O O O Hf O Hf Hf O Hf O O Hf O Hf Hf O O Hf O O Hf O O Hf Hf O Hf O O O Hf O Hf O O Hf O O O O Pr O Ca Pr O Ca Ca O O O O Pr Ca Pr", "tags": "010010000000111110100001100110100011110101010110101010110010011000011110111212122212222222211122112221121221121212111212122211122111212111121221111111111111111111", "positions_angstrom": [[1.001, 0.464, 6.257], [0.013, 1.129, 10.071], [0.733, 9.462, 5.631], [10.414, 1.648, 5.916], [5.595, 10.232, 12.735], [9.079, 9.995, 8.594], [3.467, 5.588, 7.47], [7.79, 6.24, 5.269], [2.524, 7.428, 5.644], [0.857, 7.606, 7.582], [3.625, 1.691, 6.721], [9.263, 5.832, 5.852], [7.409, 9.175, 10.486], [6.405, 9.407, 13.955], [10.185, 2.725, 12.012], [7.303, 3.997, 12.28], [6.787, 6.487, 11.605], [1.061, 4.887, 7.819], [5.658, 8.094, 14.529], [0.24, 6.236, 8.212], [2.949, 3.075, 7.208], [9.174, 3.035, 7.949], [0.988, 7.881, 5.98], [7.706, 5.168, 11.28], [1.225, 6.104, 13.647], [4.939, 6.402, 5.321], [7.831, 2.153, 5.891], [8.378, 9.342, 11.787], [0.06, 6.479, 9.766], [4.55, 7.909, 7.401], [4.945, 2.03, 10.22], [6.599, 3.22, 7.949], [0.977, 0.293, 7.863], [2.572, 4.368, 8.082], [0.367, 3.182, 13.431], [0.099, 10.303, 9.161], [10.243, 6.904, 11.288], [4.518, 8.054, 11.848], [10.41, 6.859, 5.259], [4.418, 5.444, 11.567], [3.802, 6.824, 6.436], [8.175, 2.334, 10.168], [9.294, 2.764, 6.325], [9.164, 5.76, 11.802], [5.089, 1.95, 6.053], [5.219, 6.745, 11.196], [2.726, 4.085, 9.613], [7.906, 3.385, 8.926], [2.473, 6.813, 14.352], [3.947, 0.714, 7.954], [7.736, 8.853, 13.173], [9.305, 6.053, 7.476], [8.722, 0.458, 11.917], [6.349, 5.993, 7.431], [1.056, 6.807, 12.18], [9.39, 1.699, 11.052], [7.565, 9.588, 8.925], [6.233, 4.165, 5.494], [3.044, 10.382, 12.264], [6.339, 5.727, 5.824], [6.504, 0.295, 8.699], [5.042, 0.77, 9.283], [4.349, 9.673, 11.78], [2.498, 0.951, 5.809], [7.126, 8.416, 7.906], [6.422, 2.822, 6.362], [9.533, 4.225, 5.6], [0.967, 9.176, 9.81], [5.349, 7.118, 9.604], [7.786, 4.811, 9.69], [4.519, 9.942, 10.126], [5.906, 7.376, 8.136], [2.052, 2.66, 19.283], [8.78, 2.545, 19.391], [4.475, 7.18, 17.36], [8.87, 6.637, 23.057], [3.45, 5.347, 17.982], [1.866, 7.892, 21.473], [1.887, 9.13, 17.796], [1.869, -0.083, 21.668], [3.618, 9.304, 21.957], [5.368, 7.892, 21.475], [7.524, 5.087, 17.936], [0.122, 5.488, 23.481], [3.618, 2.681, 23.428], [8.869, 5.165, 21.671], [0.119, 7.927, 23.43], [5.367, 2.641, 21.472], [7.114, 2.68, 23.427], [7.118, 7.93, 23.432], [3.62, 0.241, 23.481], [1.259, 2.088, 14.201], [1.493, 1.156, 18.022], [6.793, 6.687, 18.976], [3.619, 4.052, 21.957], [0.119, 9.302, 21.959], [3.412, 9.43, 15.714], [7.183, 3.906, 19.846], [0.119, 2.679, 23.426], [7.118, 0.24, 23.486], [1.869, 2.642, 21.472], [7.094, 9.073, 19.801], [9.217, 5.99, 18.712], [3.619, 5.49, 23.484], [3.604, 3.966, 19.783], [8.868, 7.892, 21.475], [5.37, -0.084, 21.667], [0.099, 10.111, 18.013], [5.429, 4.081, 17.771], [5.368, 5.166, 21.668], [3.908, 5.174, 15.892], [7.118, 9.303, 21.961], [9.36, 0.711, 19.084], [1.87, 6.637, 23.055], [5.39, 2.737, 19.327], [10.392, 6.214, 14.555], [5.271, 8.032, 19.19], [8.868, -0.084, 21.672], [3.567, 9.196, 19.782], [5.369, 1.388, 23.055], [2.12, 3.744, 17.614], [8.868, 1.388, 23.057], [5.368, 6.638, 23.057], [7.117, 5.491, 23.481], [9.809, 0.5, 16.426], [3.536, 0.003, 17.599], [4.041, 1.587, 16.363], [0.119, 0.24, 23.482], [1.87, 1.389, 23.055], [9.089, 8.644, 17.64], [0.116, 8.735, 19.774], [2.06, 7.828, 19.36], [7.117, 4.053, 21.956], [8.819, 3.452, 17.588], [0.12, 4.053, 21.956], [0.157, 3.357, 19.771], [3.724, 6.621, 19.62], [7.97, 6.061, 16.322], [8.626, 7.74, 19.406], [1.871, 5.167, 21.665], [3.967, 7.557, 15.472], [3.615, 7.931, 23.427], [8.868, 2.642, 21.473], [4.762, 3.39, 15.654], [6.638, 3.56, 15.136], [6.78, 0.088, 14.97], [9.61, 8.369, 11.496], [1.71, 6.422, 17.96], [3.567, 3.418, 11.585], [3.843, 1.459, 19.114], [6.651, 2.064, 13.421], [0.231, 2.585, 16.395], [6.886, 1.62, 18.714], [10.235, 6.724, 16.767], [2.814, 9.094, 8.831], [4.426, 2.661, 13.766], [9.651, 3.531, 14.439], [5.311, 9.628, 17.834], [1.386, 4.475, 13.18], [8.121, 5.272, 14.26], [3.112, 0.743, 14.3], [7.449, -0.058, 17.27]]}, "notes_on_the_results": {"known_limit": "Where our DFT code holds a lanthanide's 4f shell in the core, it uses pslibrary's PAW files with an added f projector. That projector was set by agreement with VASP, so a repeat in VASP isn't wholly independent. "}, "run_times": ["melt and quench of 2 cells with the learned potential PET-MAD, 64 runs (162 atoms): 2,072 to 5,404 s each on 4 vCPUs (AMD EPYC, Intel Xeon).", "r²SCAN relaxation in our DFT code, 126 runs (162 atoms): 146 to 1,388 s each on 16 vCPUs (AMD EPYC, Intel Xeon).", "HSE06 single point in our DFT code, 4 runs (162 atoms): 453 to 1,267 s each on 16 vCPUs (AMD EPYC, Intel Xeon)."]}